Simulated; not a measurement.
{"formula": "Sc2Mn12P7", "space_group": "P-6", "property": "altermagnetism and spin splitting", "method": {"name": "r²SCAN", "program": "dft", "known_error": "Its classing of a given order agreed with a second analysis for all 137 antiferromagnets in our tests, so it is as sure as the calculated order and structure."}, "notes": ["The remaining notes are on the crystal's structure and ground state.", "r²SCAN can give a metal moments that are too large, or that the real one lacks, and can choose the wrong order.", "r²SCAN's large moments on Mn made several metals' volumes over 5% too large in our tests."], "caution": "The crystal's structure or ground state is in some doubt; see the notes after the results.", "values": {"is_altermagnet": false, "largest_spin_moment_within_a_sphere_μB": 3.58}, "structure": {"cell": {"a": 9.432, "c": 3.558}, "sites": [["Sc", "1a", 0, 0, 0], ["Sc", "1d", "1/3", "2/3", 0.5], ["Mn", "3j", 0.0979, 0.3818, 0], ["Mn", "3j", 0.3882, 0.2201, 0], ["Mn", "3k", 0.0549, 0.7675, 0.5], ["Mn", "3k", 0.5323, 0.1011, 0.5], ["P", "1e", "2/3", "1/3", 0], ["P", "3j", 0.0902, 0.6233, 0], ["P", "3k", 0.2421, 0.0449, 0.5]], "relaxed_in": "r²SCAN", "starting_structure": "a calculated one from the Materials Project"}, "ground_state": {"method": "r²SCAN", "program": "dft", "energy_above_hull_meV_per_atom": 3, "magnetic_order": "antiferromagnetic"}, "notes_on_the_results": {"notes": ["In the calculated order, spins are parallel out to 2.59 Å, and opposed in 2/3 of the Mn1–Mn2 pairs at 2.65 Å and in all of the Mn2–Mn4 pairs at 2.75 Å. An element's sites are numbered as they come in the structure. The real crystal's pattern can be another.", "It isn't an altermagnet, since a translation takes one spin's atoms to the other's, which makes the two spins' bands the same at every k-point. None of the orders that were searched is one.", "The remaining notes are on the crystal's structure and ground state.", "A non-collinear magnetic order, of which none was calculated, is likely to be lower.", "In its magnetic order, a distortion strains the crystal by up to 0.3% and shifts atoms by up to 0.04 Å, which is averaged out in the structure that is given."]}}